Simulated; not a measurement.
{"formula": "Ag3CrCl8", "space_group": "C222", "property": "plasma frequency and Fermi velocity", "method": {"name": "r²SCAN+U+rVV10 (U = 1 eV on Cr)", "program": "The DFT code and BoltzTraP2 26.3.1", "known_error": "In our tests on 28 metals, its plasma frequencies missed the measured ones by 13% in the median and were mostly too high, most of all in the magnets Fe and FeSn, at 1.7 and 2.6 times the measured."}, "notes": ["BoltzTraP2 interpolated the bands from 310 irreducible k-points. The sums over the Fermi surface are at 300 K, without spin–orbit coupling. The plasma frequency is Drude's, unscreened. All electrons are taken to have one mean free path λ, which isn't calculated. Correlations that make electrons heavier are left out.", "These figures depend on the U, and this method can leave a real Mott insulator metallic.", "These are the figures of the magnetic order that is given, and can change much with that order.", "The remaining notes are on the crystal's structure and ground state.", "r²SCAN+U+rVV10 can choose the wrong magnetic order, or give one to a crystal that really has none."], "caution": "The crystal's structure or ground state is in some doubt; see the notes after the results.", "structure": {"cell": {"a": 7.042, "b": 10.723, "c": 7.454}, "sites": [["Ag", "2a", 0, 0, 0], ["Ag", "4k", 0.25, 0.25, 0.7513], ["Cr", "2d", 0, 0, 0.5], ["Cl", "4g", 0, 0.229, 0], ["Cl", "4h", 0, 0.2211, 0.5], ["Cl", "8l", 0.2407, -0.0017, 0.7193]], "relaxed_in": "r²SCAN+U+rVV10 (U = 1 eV on Cr)", "starting_structure": "a calculated one from the Alexandria database"}, "values": {"plasma_frequency_eV": 1.68, "rms_fermi_velocity_1e5_m_per_s": 2.19, "resistivity_times_mean_free_path_1e-16_ohm_m2": 48.3, "lowest_plasma_frequency_eV": 0.27, "highest_plasma_frequency_eV": 2.09, "resistivity_times_mean_free_path_along_best_axis_1e-16_ohm_m2": 32.7, "resistivity_times_mean_free_path_along_worst_axis_1e-16_ohm_m2": 656, "spin_polarisation_of_current_percent": 9}, "ground_state": {"method": "r²SCAN+U+rVV10", "program": "dft", "energy_above_hull_meV_per_atom": 38, "magnetic_order": "ferrimagnetic"}, "notes_on_the_results": {"notes": ["The plasma frequency is 2.09 eV along c, 2.01 along a and 0.27 along b, with a root mean square of 1.68.", "The resistivity times λ is 32.7 × 10⁻¹⁶ Ω m² along c, 33.3 along a and 656 along b, with a harmonic mean of 48.3.", "The mean plasma frequency is 1.24 eV for the majority spin and 1.13 eV for the minority spin, which add in squares. In these sums the two spins have 0.42 and 0.11 states per eV and atom, with root-mean-square velocities of 1.82 and 3.22 × 10⁵ m/s. With one relaxation time, the current's spin polarisation is 9%, in favour of the majority spin.", "The remaining notes are on the crystal's structure and ground state.", "The crystal comes out as a metal with its U, which suits insulators: a U favours moments, and an order of charges or orbitals that would open a gap can be missed."]}, "run_times": {"this_property": ["r²SCAN+U+rVV10 single point with band energies, 5 runs (12 atoms, 384 k-points, spin-polarised): from 46 s (bands at 310 k-points) to 2.5 min (bands at 320 k-points) on 16 vCPUs, summing to 6.8 min.", "BoltzTraP2, band interpolation and Boltzmann transport, 3 runs (12 atoms): from 2 s (7 bands, 60 irreducible k-points) to 3 s (7 bands, 310 irreducible k-points) on 4 vCPUs (AMD EPYC), summing to 7 s.", "Together these used 1.8 vCPU-hours."]}}